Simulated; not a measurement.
{"formula": "BP", "space_group": "P6_3mc", "property": "infrared spectrum", "method": {"name": "r²SCAN, from the harmonic vibrations at Γ and the Born charges", "program": "dft", "known_error": "In our tests of r²SCAN on 200 measured infrared and Raman lines of 41 crystals, half of the frequencies were within 1.6% and nine in ten within 7%, soft ones worst, but no intensity was compared with a measurement."}, "notes": ["By symmetry, the optical modes are 2E2, seen in Raman spectra alone; A1 + E1, seen in both Raman and infrared spectra; and 2B1, seen in neither.", "The lines are at their harmonic, transverse frequencies. Stability away from Γ wasn't calculated. Intensities are areas, averaged over directions and for a mole of the formula as it's written. A relative one has the largest as 100, and is null where symmetry forbids the line. Brackets give the direction of the field that is absorbed. Only the main shares of the kinetic energy are given. A line with no motion named may still stretch bonds.", "The remaining notes are on the crystal's structure and ground state.", "A real form can lie above another if it is made at high pressure or temperature. DFT can also misrank two forms, as r²SCAN puts rutile above anatase, and hcp Co above bcc.", "The gap in r²SCAN is typically 20 to 30% too narrow, by our tests."], "structure": {"cell": {"a": 3.191, "c": 5.295}, "sites": [["B", "2b", "1/3", "2/3", 0], ["P", "2b", "1/3", "2/3", 0.3742]], "relaxed_in": "r²SCAN", "starting_structure": "a calculated one from the Materials Project"}, "values": {"infrared_active_lines": 2, "strongest_line_cm-1": 815, "its_intensity_km_per_mol": 58.3, "total_intensity_km_per_mol": 86.1, "highest_polar_longitudinal_frequency_cm-1": 820, "lines": [{"frequency_cm-1": 224, "symmetry": "E2", "relative_intensity": null, "raman_active": true, "kinetic_energy": "P 76%, B 24%"}, {"frequency_cm-1": 521, "symmetry": "B1", "relative_intensity": null, "raman_active": false, "kinetic_energy": "P 100%"}, {"frequency_cm-1": 769, "symmetry": "B1", "relative_intensity": null, "raman_active": false, "kinetic_energy": "B 100%"}, {"frequency_cm-1": 771, "symmetry": "E2", "relative_intensity": null, "raman_active": true, "kinetic_energy": "B 76%, P 24%", "motion": "stretches B–P"}, {"frequency_cm-1": 806, "symmetry": "A1 (∥ c)", "relative_intensity": 48, "raman_active": true, "kinetic_energy": "B 74%, P 26%", "motion": "stretches B–P"}, {"frequency_cm-1": 815, "symmetry": "E1 (⊥ c)", "relative_intensity": 100, "raman_active": true, "kinetic_energy": "B 74%, P 26%", "motion": "stretches B–P"}]}, "measured": ["Measured on BP (F-43m): zone-centre LO phonon 102 meV.", "Measured on BP (zincblende, F-43m): zone-centre LO phonon 827 cm⁻¹ (Raman).", "Measured on BP (F-43m): zone-centre LO phonon 25 THz."], "ground_state": {"method": "r²SCAN", "program": "dft", "energy_above_hull_meV_per_atom": 14, "magnetic_order": "none"}, "notes_on_the_results": {"notes": ["The Born charges, as means over directions and each element's atoms, are −0.49 for B and 0.49 for P.", "The remaining notes are on the crystal's structure and ground state.", "The crystal lies 14 meV per atom above another structure of this formula, a measured one (COD 1541726) in space group F-43m."]}, "run_times": {"this_property": ["r²SCAN DFPT Γ-point phonons, permittivity and Born charges with their ground state (4 atoms, 405 k-points, 600-point k-mesh for the field's response in a reduced basis): 21 s on 4 vCPUs (AMD EPYC)."]}}